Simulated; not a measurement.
{"formula": "Ga2Te2S", "space_group": "Cc", "property": "Bader charges", "method": {"name": "r²SCAN+rVV10, with Bader's analysis of the density", "program": "our DFT code", "known_error": "In our tests on over 100 crystals, our DFT code's and VASP's mean charges of an element differed by 0.01 e in the median, and by about 0.3 e at most, in perchlorates, where our DFT code's match a calculation with all the electrons."}, "notes": ["Sites are numbered by element in the order of the structure's list, and are given only where an element's atoms differ by 0.05 e or more.", "A Bader charge is not an oxidation state: in a salt it's usually smaller, and in an alloy it also counts how the atoms share the space.", "Our own script averages the atoms' charges, and gives any maximum of the density on a bond between two like atoms of a non-metal or metalloid to those atoms.", "The values leave out spin–orbit coupling.", "The remaining notes are on the crystal's structure and ground state.", "The gap in r²SCAN+rVV10 is typically 20 to 30% too narrow, by our tests.", "With spin–orbit coupling a gap in r²SCAN+rVV10 is usually too narrow, so it needn't be nearer the real one than the gap without."], "structure": {"cell": {"a": 12.02, "b": 7.522, "c": 7.362, "beta": 120.33}, "sites": [["Ga", "4a", 0, 0.0523, 0], ["Ga", "4a", 0.1761, 0.4029, 0.5117], ["Te", "4a", 0.0285, 0.3959, 0.1026], ["Te", "4a", 0.2111, 0.1152, 0.7153], ["S", "4a", 0.3703, 0.4449, 0.1327]], "relaxed_in": "r²SCAN+rVV10", "starting_structure": "a calculated one from the Open Quantum Materials Database"}, "values": {"mean_charges_e": {"Ga": 0.9, "Te": -0.44, "S": -0.91}, "charges_of_unlike_sites_e": {"Ga1": 0.97, "Ga2": 0.83}, "mean_basin_volumes_Å3": {"Ga": 16.0, "Te": 41.2, "S": 29.1}}, "ground_state": {"method": "r²SCAN+rVV10", "program": "our DFT code", "energy_above_hull_meV_per_atom": 52, "magnetic_order": "none"}, "notes_on_the_results": {"notes": ["The remaining notes are on the crystal's structure and ground state.", "Another structure of this formula, one from OQMD in space group Cc too but with its atoms arranged differently, lies 19 meV per atom below the crystal."]}, "run_times": {"this_property": ["Our DFT code, r²SCAN+rVV10 single point with Bader charges (10 atoms, 135 k-points): 15 s on 16 vCPUs (AMD EPYC)."]}}